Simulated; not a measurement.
{"material": "amorphous Sb₁₉Si₁₂Se₄₁Te₂₈", "nominal_atomic_percent": {"Sb": 19.0, "Se": 41.0, "Si": 12.0, "Te": 28.0}, "how_its_cells_were_made": "A learned potential (a NEP) cooled 6 melts of about 100 atoms (starting temperature 1200 K) at 0.7 K/ps, under 0.3 GPa, and another, PET-MAD, annealed them. VASP, in r²SCAN+rVV10 without spin, then relaxed each glass's atoms and volume at 0 K. The melts were cooled under a load, which was chosen to bring six trial glasses near their measured densities. So fast a quench leaves more disorder than a real glass has, and the composition may really crystallise or unmix.", "cell": "Number 6 of 6. One cell's values scatter about the glass's.", "atoms_in_the_cell": {"Sb": 20, "Se": 42, "Si": 12, "Te": 29}, "structure": {"method": "A learned potential's quench, last relaxed in r²SCAN+rVV10 by our DFT code.", "cubic_cell_side_angstrom": 14.911, "positions_angstrom": {"Sb": [[6.55, 1.97, 1.61], [10.12, 12.59, 11.22], [10.38, 14.72, 14.34], [14.6, 1.35, 8.09], [10.44, 2.34, 9.91], [0.07, 2.6, 3.72], [3.28, 12.91, 8.37], [2.08, 0.51, 12.3], [3.96, 1.85, 9.25], [7.16, 14.4, 7.56], [8.22, 4.98, 12.24], [10.2, 2.13, 2.92], [14.43, 7.71, 11.58], [11.77, 3.59, 6.44], [1.72, 10.63, 14.37], [9.83, 8.34, 14.13], [12.71, 4.57, 13.87], [5.93, 6.9, 3.42], [6.48, 10.61, 8.11], [4.42, 13.19, 1.32]], "Se": [[1.46, 7.24, 2.78], [10.57, 11.53, 13.79], [11.34, 12.5, 5.19], [7.05, 8.14, 6.34], [5.54, 6.58, 12.5], [7.63, 11.96, 5.97], [1.26, 13.19, 11.1], [14.38, 3.04, 12.52], [6.12, 12.92, 9.44], [4.74, 9.25, 3.21], [9.41, 2.09, 0.42], [8.15, 4.28, 3.38], [1.45, 6.03, 11.0], [0.69, 13.39, 7.4], [4.7, 5.76, 1.35], [12.43, 11.22, 2.15], [14.06, 12.99, 14.33], [6.46, 3.13, 12.93], [13.41, 10.93, 11.55], [10.18, 9.98, 7.75], [8.62, 14.4, 12.34], [10.45, 6.74, 6.6], [6.15, 4.23, 6.81], [0.03, 5.97, 14.44], [10.27, 3.13, 12.36], [13.19, 9.16, 5.19], [3.47, 12.56, 13.89], [1.5, 2.1, 10.29], [3.0, 3.77, 13.53], [3.27, 8.54, 14.63], [4.41, 4.39, 9.92], [9.56, 9.44, 3.99], [4.45, 0.37, 11.38], [5.31, 0.34, 14.9], [9.19, 4.43, 8.91], [5.32, 2.0, 4.06], [9.99, 13.68, 8.33], [8.68, 1.92, 6.11], [4.07, 5.75, 4.86], [1.78, 10.82, 2.05], [2.13, 3.52, 2.26], [7.05, 1.52, 9.45]], "Si": [[4.74, 4.42, 12.15], [1.01, 4.7, 12.81], [12.04, 7.19, 5.03], [7.05, 3.16, 4.96], [9.19, 8.63, 6.15], [7.73, 3.03, 7.91], [12.79, 11.15, 13.75], [11.6, 10.46, 4.16], [14.1, 13.11, 12.01], [2.9, 8.83, 1.95], [3.0, 5.53, 2.84], [9.76, 12.03, 6.84]], "Te": [[1.83, 14.43, 1.42], [9.52, 8.46, 11.3], [13.95, 1.58, 1.17], [4.03, 11.04, 6.39], [4.4, 14.61, 6.45], [8.7, 5.81, 14.89], [12.04, 6.22, 11.68], [2.8, 8.6, 7.25], [13.32, 9.33, 0.53], [12.91, 3.68, 9.09], [11.04, 6.74, 2.77], [7.58, 14.7, 3.16], [12.28, 4.25, 2.48], [0.32, 5.95, 7.91], [4.43, 10.02, 10.74], [7.08, 11.85, 14.66], [1.82, 9.71, 9.55], [12.11, 14.8, 2.3], [8.99, 13.0, 1.49], [12.81, 1.13, 5.71], [0.61, 13.13, 4.89], [12.44, 14.82, 11.42], [2.02, 0.45, 3.99], [13.93, 5.44, 5.44], [7.84, 10.63, 11.07], [5.27, 7.49, 10.11], [7.31, 9.15, 0.23], [1.57, 2.98, 6.76], [13.74, 8.19, 8.81]]}}, "density": {"method": "The volume that VASP's r²SCAN+rVV10 gave after the learned potential's quench.", "known_error": "It was about 4% under the measured density in 32 chalcogenide glasses and films.", "g_per_cm3": 4.9}, "thermal_conductivity": {"method": "Calculated by the harmonic theory of Allen and Feldman, in r²SCAN+rVV10 without spin, by our plane-wave PAW DFT code. That relaxed the cell's atoms again at its volume, to 0.003 eV/Å, and found its force constants by perturbation theory, at 300 eV and Γ. They were interpolated to 4×4×4 wavevectors, with the long-ranged forces of the Born charges. A mode's diffusivity sums its couplings to the others by the heat flux, and we gave that sum's delta function a Gaussian's standard deviation of 0.34 meV, which is four spacings of the lower half of the modes. The modes have Bose–Einstein statistics, and the structure is frozen at every temperature. Anharmonicity, the long free paths of sound waves, any electrons' heat and a film's interfaces are left out.", "known_error": "It usually reads low, and it failed its check on changes. For about 35 chalcogenide glasses and films at room temperature, it gave a median of about 0.75 of the measured value, and 0.6 to 1.15 for eight in ten. Most bulk selenides read about 0.7, as did Ge₂Sb₂Te₅, the best-measured film, while one laboratory's films and two Te-rich glasses mostly read high. It followed the changes among bulk Ge–Ga–Se glasses, but among like tellurides it did worse than assuming none. Other temperatures are unchecked, and many such glasses soften or crystallise below 600 K.", "at_300_k_w_per_m_k": 0.134, "along_x_y_and_z_at_300_k_w_per_m_k": [0.141, 0.144, 0.118], "by_temperature_w_per_m_k": {"100 K": 0.124, "150 K": 0.13, "200 K": 0.132, "250 K": 0.133, "300 K": 0.134, "400 K": 0.135, "500 K": 0.135, "600 K": 0.136}}, "dielectric_response": {"method": "Perturbation theory in r²SCAN+rVV10 by our DFT code, on one shifted k-point, with the ions' part from the harmonic modes at Γ. One soft mode can dominate that part in a cell.", "known_error": "These weren't checked against measurements, and defect levels in a quenched cell's gap can inflate them. In 99 chalcogenide cells the electronic constant was a median 6% above that of a method in VASP, and the static one 9%. In this cell, the program warned that the k-points may be too few for this response.", "electronic_dielectric_constant": 10.4, "static_dielectric_constant": 26.7, "mean_born_charges_e": {"Sb": 3.25, "Se": -1.85, "Si": 2.56, "Te": -0.62}}, "run_times": ["r²SCAN+rVV10 relaxation, perturbation theory with a field and Allen–Feldman sums in our DFT code (103 atoms): 2,951 s on 16 vCPUs (AMD EPYC)."]}